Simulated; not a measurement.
{"title": "Dissociative adsorption, on bare Al(111): Ni(CO)₄ dissociates at its bond to CO", "sort": "dissociative adsorption", "process": "Steps of this sort occur in chemical vapour and atomic layer deposition. These molecules and this surface are one of many combinations that were calculated for comparison, and need not be a working process.", "equation": "Ni(CO)₄ → Ni(CO)₃* + CO*", "notation": "A star marks what is bound to the surface. CO is carbonyl.", "surface": "bare Al(111)", "molecules": ["Ni(CO)₄, tetracarbonylnickel"], "series": [{"series": "on several surfaces: Ni(CO)₄ dissociates at its bond to CO", "what_changes": "the surface", "here": "bare Al(111)"}], "method": {"slab": "The slab was cut from the bulk crystal, with 4 atomic layers. The lowest 2 are held at the bulk's places. The cell has r²SCAN+rVV10's own lattice constants. For this record DFT relaxed all but the 32 held atoms of the slab's 64 (Al₆₄), in a periodic cell of 11.28 by 11.28 Å at 120° (1.10 nm²) that is 27.5 Å high.", "dft": "Plane-wave PAW DFT in our DFT code, with a cutoff of 540 eV (around which the plane waves fade out), a 3×3 mesh of k-points centred on Γ, Gaussian smearing of 0.2 eV and a dipole correction. Each gas is one molecule in a box, at the same cutoff. Structures were converged on r²SCAN+rVV10's own forces, to 0.03 eV/Å unless a doubt says otherwise, by our optimiser, in which a learned potential only chooses the next point. Each energy is then a single point with a search for lower electronic states, magnetic ones included. The values in rev-vdW-DF2 and RPBE are such single points on r²SCAN+rVV10's structures, and not those methods' own minima or saddles. RPBE has no dispersion term, so can put a state that dispersion binds, as it does a large adsorbed molecule, far too high.", "search": "Paths were searched with the potential PET-MAD (PET-MAD-S 1.6, learned from r²SCAN without spin), with D3(BJ) added. From 6 choices of reacting atoms it relaxed 216 poses with the bonds half made, tried to climb from 33 of them to saddles, and drove the bonds from 20 other starts, and found 4 paths, repeats included. The choices were of these sorts: over one Al atom; with the molecule's Ni brought to an Al atom bonded to nine Al, and its C to an Al atom bonded to nine Al; with only the ligand brought to an Al atom bonded to nine Al. A second learned potential made 176 further searches for saddles and relaxed 200 poses of the adsorbed gas. 2 of the lowest paths were then tried in DFT. The record gives one that runs downhill from the gas if there is one, and otherwise the lowest, preferring those without side reactions. Each saddle has a negative curvature in DFT, and was followed down on both sides. A lower path, or another reaction altogether, may exist. Any barrier between the gas and the path's start wasn't searched for in DFT.", "zero_point_terms": "They are harmonic, from the vibrations of 10 atoms at and around the reacting bonds, with all the others held. Each is for r²SCAN+rVV10's own states, and needn't suit a method whose value is between others.", "warnings": "The optimiser's points go through the program's interface for dynamics, which can warn of a trajectory's energy whenever the search jumps to an unrelated structure. A real change of electronic state at a given structure shows against its single point, and is then listed as a doubt."}, "known_errors": ["This sort of step missed our check against measurements. Against 10 barriers from the gas to the dissociation of H₂, CH₄ and NH₃ on elemental metals, derived from experiments, r²SCAN+rVV10 was off by 0.34 eV on average (55% of their mean size), and too low in 9. Of 24 differences over 0.3 eV between those cases, r²SCAN+rVV10 had the right sign in 24, and was off by 0.26 eV (35%) on average. Most of the references are for a rigid face, where ours relaxes. That of H₂ on Ru is on the way in from the gas, where ours is a later saddle. No precursor was checked.", "In 97 random steps of this kind, searched with one potential, a second search with twice the tries found a path more than 0.1 eV lower, or one with no barrier, in 16, where barriers averaged 0.9 eV. Three slower ones hadn't ended, and neither search can find a mechanism that wasn't among its routes.", "On our structures, mostly of non-metals, VASP's single points repeated 133 of r²SCAN+rVV10's barriers to 0.008 eV on average (1% of their mean size), and 159 reaction energies to 0.012 eV (1%). A finer k-mesh moved such values by under 0.01 eV on average (under 1%), and by 0.17 eV at most.", "Energies are electronic ones, extrapolated to no smearing, with no zero-point, thermal or entropy terms and no spin–orbit coupling. They hold for this slab and coverage, and the slab's size wasn't varied for this case."], "doubts": ["Some of these results are doubtful; see the notes after them."], "reacting_bonds": {"site_and_mechanism": "over one Al atom", "bonds_to_break": ["Ni65–C68"], "pairs_that_the_search_drew_together": ["Ni65–Al51", "C68–Al51"]}, "outcome": "Two saddles were found on the path.", "values": [{"quantity": "barrier", "definition": "The energy of saddle 2 less that of intermediate 1. It's the path's largest rise from a minimum to a later saddle. In rev-vdW-DF2 and RPBE, another of the path's saddles or minima gives a larger value, which is the one given.", "eV": null, "withheld_because": ["The barrier counts from a state in which the step's bond has already parted, so it's a later move's."]}, {"quantity": "saddle's energy from the gas", "definition": "The energy of saddle 2 less that of the reactants apart. It's negative where the saddle lies below the gas's level. In RPBE, another of the path's saddles or minima gives a larger value, which is the one given.", "eV": {"r²SCAN+rVV10": -0.34, "rev-vdW-DF2": -0.35, "RPBE": 0.96}, "agreement": "The slab's 2 methods with dispersion agree on the sign, and span 0.01 eV, or 3% of r²SCAN+rVV10's value. RPBE, without dispersion, has the opposite sign to r²SCAN+rVV10.", "zero_point_term_to_add_eV": {"r²SCAN+rVV10": -0.05}}, {"quantity": "reverse barrier", "definition": "The energy of saddle 2 less that of the path's end. It's the largest such rise on the way back from the path's end. In RPBE, another of the path's saddles or minima gives a larger value, which is the one given.", "eV": {"r²SCAN+rVV10": 0.49, "rev-vdW-DF2": 0.48, "RPBE": 0.72}, "agreement": "The slab's 2 methods with dispersion span 0.01 eV, or 2% of r²SCAN+rVV10's value.", "zero_point_term_to_add_eV": {"r²SCAN+rVV10": 0.0}}, {"quantity": "largest rise", "definition": "Each method's own largest rise from one state to a later one, between the reactants and the products, among the states that it calculated. In r²SCAN+rVV10 it's from intermediate 1 to saddle 2.", "eV": null, "withheld_because": ["The barrier counts from a state in which the step's bond has already parted, so it's a later move's."]}, {"quantity": "adsorption energy", "definition": "The energy of the path's start less that of the reactants apart. It's negative where the gas binds, before it reacts. Only places near the reacting sites were searched.", "eV": {"r²SCAN+rVV10": -0.49, "rev-vdW-DF2": -0.48, "RPBE": 0.79}, "agreement": "The slab's 2 methods with dispersion agree on the sign, and span 0.01 eV, or 2% of r²SCAN+rVV10's value. RPBE, without dispersion, has the opposite sign to r²SCAN+rVV10.", "zero_point_term_to_add_eV": {"r²SCAN+rVV10": -0.03}}, {"quantity": "reaction energy", "definition": "The energy of the path's end less that of the reactants apart. It's negative where the step releases energy. The product is the minimum in which this path ends, and may not be the lowest.", "eV": {"r²SCAN+rVV10": -0.83, "rev-vdW-DF2": -0.82, "RPBE": 0.23}, "agreement": "The slab's 2 methods with dispersion agree on the sign, and span 0.01 eV, or 1% of r²SCAN+rVV10's value. RPBE, without dispersion, has the opposite sign to r²SCAN+rVV10.", "zero_point_term_to_add_eV": {"r²SCAN+rVV10": -0.05}}, {"quantity": "reaction energy to the lowest product found", "definition": "The same equation's energy, to the lowest product of a separate search over sites and conformers, which a learned potential proposed and DFT relaxed. No path to that product was calculated. This case's series take this value. Its route or site, before it relaxed: with only the ligand brought to an Al atom bonded to nine Al. In it Ni65 is bonded to C70, C68, C72, Al64, Al52 and Al63; C66 is bonded to O67 and Al51.", "eV": {"r²SCAN+rVV10": -0.9, "rev-vdW-DF2": -0.83, "RPBE": 0.18}, "agreement": "The slab's 2 methods with dispersion agree on the sign, and span 0.07 eV, or 8% of r²SCAN+rVV10's value. RPBE, without dispersion, has the opposite sign to r²SCAN+rVV10."}], "rate_constants": {"about": "log₁₀ of rates in s⁻¹ over one saddle at one site, by harmonic transition-state theory. Each takes its method's energies, and r²SCAN+rVV10's quantum vibrations of the atoms that the zero-point terms cover, with those under 50 cm⁻¹ raised to that. The spread is that of the methods with dispersion. It isn't the whole error, since tunnelling, other paths, anharmonic motion and the other atoms' entropy are left out. None is given where a barrier is too low for the theory, or from a molecule that the method binds by under 3kT. They haven't been checked against measurements, and aren't rates of growth or etching.", "tables": [{"of": "From the gas over saddle 2. It's for a free site and an ideal gas at 1 Torr, and holds while adsorbed molecules mostly desorb again. None is given where they would mostly fill the site. In RPBE another saddle or minimum gives a larger rise, so there the step is probably slower.", "rates": [{"celsius": 200, "log10_per_second": {"r²SCAN+rVV10": 4.0, "rev-vdW-DF2": 4.1, "RPBE": -8.7}, "spread_in_decades": 0.1}, {"celsius": 300, "log10_per_second": {"r²SCAN+rVV10": 3.4, "rev-vdW-DF2": 3.5, "RPBE": -7.1}, "spread_in_decades": 0.1}, {"celsius": 400, "log10_per_second": {"r²SCAN+rVV10": 3.0, "rev-vdW-DF2": 3.1, "RPBE": -5.9}, "spread_in_decades": 0.1}]}, {"of": "Backwards from the path's end over saddle 2. In RPBE another saddle or minimum gives a larger rise, so there the step is probably slower.", "rates": [{"celsius": 100, "log10_per_second": {"r²SCAN+rVV10": 5.4, "rev-vdW-DF2": 5.6, "RPBE": 3.7}, "spread_in_decades": 0.2}, {"celsius": 200, "log10_per_second": {"r²SCAN+rVV10": 6.8, "rev-vdW-DF2": 7.0, "RPBE": 5.4}, "spread_in_decades": 0.2}, {"celsius": 300, "log10_per_second": {"r²SCAN+rVV10": 7.7, "rev-vdW-DF2": 7.8, "RPBE": 6.6}, "spread_in_decades": 0.1}, {"celsius": 400, "log10_per_second": {"r²SCAN+rVV10": 8.3, "rev-vdW-DF2": 8.4, "RPBE": 7.4}, "spread_in_decades": 0.1}]}]}, "states": {"about": "All of these are r²SCAN+rVV10's, unless a key names another method. An atom's number is its place in the cell, and a bonded neighbour is any atom within about 1.3 times the sum of the covalent radii, which at a saddle can be a mere contact. Energies count from the surface before the step, with any arriving gas far away. An imaginary wavenumber is from DFT's curvature along a direction that the optimiser's model gave, so its size is a lower limit. Stiff vibrations are the harmonic ones above 1300 cm⁻¹, of the atoms around the reacting bonds alone. Bader's charges are left out where their basins were doubtful, and on a slab with covalent bonds between like atoms, where their signs can mislead. Löwdin's are on another scale, and are too positive by the electrons that their orbitals miss, as their mean shows. Where a molecule has no bound empty level, its LUMO is a state of its box. The dipole is the whole cell's, and is positive where its positive end is on top.", "in_order": [{"state": "the surface before the step", "is": "a minimum", "bonded_neighbours_Å": {"Al51": "9 Al at 2.82 to 2.83"}, "loewdin_charges_e": {"Al51": 0.05, "mean of all atoms": 0.05}, "work_function_eV": 4.14, "dipole_e_Å": 0.0}, {"state": "the arriving gas", "is": "a molecule of NiC₄O₄", "lengths_Å": {"Ni65–C68": 1.79}, "stiff_vibrations_per_cm": [2095, 2095, 2096, 2170], "bonded_neighbours_Å": {"Ni65": "C72 1.79, C68 1.79, C70 1.79, C66 1.79", "C68": "O69 1.14, Ni65 1.79"}, "bader_charges_e": {"Ni65": 0.61, "C68": 1.03}, "loewdin_charges_e": {"Ni65": 0.89, "C68": 0.11, "mean of all atoms": 0.09}, "homo_lumo_gap_eV": {"r²SCAN+rVV10": 4.84}}, {"state": "the path's start", "is": "a minimum", "energy_eV": -0.49, "lengths_Å": {"Ni65–C68": 2.11, "Ni65–Al51": 3.17, "C68–Al51": 2.02}, "stiff_vibrations_per_cm": [2013, 2072, 2105], "bonded_neighbours_Å": {"Al51": "C68 2.02, 9 Al at 2.75 to 3.03", "Ni65": "C66 1.78, C70 1.80, C72 1.81, C68 2.11, Al63 2.74, Al52 2.95", "C68": "O69 1.35, Al51 2.02, Al52 2.03, Al56 2.24, Ni65 2.11"}, "loewdin_charges_e": {"Al51": 0.2, "Ni65": 0.91, "C68": -0.41, "mean of all atoms": 0.05}, "work_function_eV": 4.52, "dipole_e_Å": -0.25, "other_bonds_since_the_reactants": "Al52–Ni65, Al52–C68, Al56–C68, Al56–O69 and Al63–Ni65 formed"}, {"state": "saddle 1", "is": "a saddle", "energy_eV": -0.35, "lengths_Å": {"Ni65–C68": 2.44, "Ni65–Al51": 3.66, "C68–Al51": 2.01}, "imaginary_wavenumber_per_cm": 51, "stiff_vibrations_per_cm": [2022, 2067, 2101], "bonded_neighbours_Å": {"Al51": "C68 2.01, 9 Al at 2.73 to 3.09", "Ni65": "C72 1.79, C66 1.80, C70 1.81, Al52 2.65, Al63 2.76", "C68": "O69 1.33, Al51 2.01, Al52 2.02, Al56 2.23"}, "loewdin_charges_e": {"Al51": 0.21, "Ni65": 0.89, "C68": -0.32, "mean of all atoms": 0.05}, "work_function_eV": 4.45, "dipole_e_Å": -0.2, "other_bonds_since_the_reactants": "Al52–Ni65, Al52–C68, Al56–C68, Al56–O69 and Al63–Ni65 formed"}, {"state": "intermediate 1", "is": "a minimum", "energy_eV": -0.51, "lengths_Å": {"Ni65–C68": 3.3, "Ni65–Al51": 4.14, "C68–Al51": 1.99}, "stiff_vibrations_per_cm": [2037, 2048, 2081], "bonded_neighbours_Å": {"Al51": "C68 1.99, 9 Al at 2.72 to 3.11", "Ni65": "C66 1.78, C72 1.78, C70 1.80, Al64 2.56, Al63 2.65, Al52 2.75", "C68": "O69 1.31, Al51 1.99, Al52 2.02, Al56 2.11"}, "loewdin_charges_e": {"Al51": 0.21, "Ni65": 0.88, "C68": -0.28, "mean of all atoms": 0.05}, "work_function_eV": 4.53, "dipole_e_Å": -0.25, "other_bonds_since_the_reactants": "Al52–Ni65, Al52–C68, Al56–C68, Al56–O69, Al63–Ni65 and Al64–Ni65 formed"}, {"state": "saddle 2", "is": "a saddle", "energy_eV": -0.34, "lengths_Å": {"Ni65–C68": 3.27, "Ni65–Al51": 4.13, "C68–Al51": 2.03}, "imaginary_wavenumber_per_cm": 231, "stiff_vibrations_per_cm": [1410, 2041, 2050, 2083], "bonded_neighbours_Å": {"Al51": "C68 2.03, 9 Al at 2.74 to 3.04", "Ni65": "C66 1.79, C72 1.79, C70 1.79, Al64 2.57, Al63 2.65, Al52 2.74", "C68": "O69 1.24, Al51 2.03, Al52 2.11, Al56 2.14"}, "loewdin_charges_e": {"Al51": 0.19, "Ni65": 0.88, "C68": -0.18, "mean of all atoms": 0.06}, "work_function_eV": 4.53, "dipole_e_Å": -0.25, "other_bonds_since_the_reactants": "Al52–Ni65, Al52–C68, Al56–C68, Al56–O69, Al63–Ni65 and Al64–Ni65 formed"}, {"state": "the path's end", "is": "a minimum", "energy_eV": -0.83, "lengths_Å": {"Ni65–C68": 4.21, "Ni65–Al51": 3.87, "C68–Al51": 2.19}, "stiff_vibrations_per_cm": [1668, 2039, 2044, 2075], "bonded_neighbours_Å": {"Al51": "C68 2.19, 9 Al at 2.78 to 2.89", "Ni65": "C72 1.79, C66 1.79, C70 1.79, Al52 2.61, Al63 2.62, Al64 2.63", "C68": "O69 1.19, Al51 2.19, Al56 2.20, Al55 2.27"}, "loewdin_charges_e": {"Al51": 0.14, "Ni65": 0.88, "C68": -0.05, "mean of all atoms": 0.06}, "work_function_eV": 4.61, "dipole_e_Å": -0.29, "other_bonds_since_the_reactants": "Al52–Ni65, Al55–C68, Al56–C68, Al63–Ni65 and Al64–Ni65 formed"}]}, "structures": {"about": "Positions in Å of the reacting groups and the atoms that hold them, with the vacuum along +z. The slab is periodic in its plane, so two bonded atoms may be printed a cell apart. The minima and saddles are r²SCAN+rVV10's.", "the path's start": "Al51 2.81 1.52 12.92; Al52 1.30 4.09 12.95; Al55 5.68 1.61 12.84; Al56 4.33 4.14 13.07; Al63 -0.03 1.61 13.05; Al64 -1.45 4.09 12.86; Ni65 1.09 2.46 15.40; C66 -0.46 1.65 15.71; O67 -1.40 1.16 16.17; C68 2.63 3.12 14.13; O69 3.69 3.74 14.72; C70 0.91 4.09 16.17; O71 0.83 5.11 16.67; C72 2.31 1.41 16.21; O73 3.13 0.78 16.69", "saddle 1": "Al51 2.80 1.48 12.93; Al52 1.33 4.14 12.89; Al55 5.67 1.61 12.85; Al56 4.33 4.16 13.10; Al63 -0.04 1.59 12.95; Al64 -1.41 4.07 12.96; Ni65 0.44 3.14 15.18; C66 -1.31 3.16 15.62; O67 -2.29 3.12 16.21; C68 2.61 3.12 14.07; O69 3.62 3.69 14.74; C70 1.09 4.63 15.97; O71 1.52 5.54 16.50; C72 1.10 1.65 15.92; O73 1.53 0.72 16.43", "saddle 2": "Al51 2.82 1.51 12.94; Al52 1.33 4.12 13.05; Al55 5.65 1.61 12.84; Al56 4.33 4.15 12.90; Al63 -0.04 1.62 13.00; Al64 -1.46 4.08 13.00; Ni65 -0.25 3.23 15.10; C66 -1.92 3.35 15.70; O67 -2.94 3.42 16.23; C68 2.88 3.17 14.12; O69 3.59 3.61 15.04; C70 0.67 4.60 15.81; O71 1.21 5.44 16.36; C72 0.47 1.73 15.77; O73 0.90 0.83 16.33", "the path's end": "Al51 2.81 1.59 12.88; Al52 1.40 4.09 12.95; Al55 5.65 1.62 12.93; Al56 4.24 4.10 12.93; Al63 0.00 1.62 12.98; Al64 -1.41 4.07 12.99; Ni65 0.05 3.26 15.02; C66 -1.45 3.93 15.71; O67 -2.35 4.34 16.30; C68 4.14 2.46 14.40; O69 4.12 2.44 15.59; C70 1.38 4.25 15.68; O71 2.16 4.87 16.25; C72 0.25 1.62 15.70; O73 0.37 0.64 16.28"}, "notes_on_the_results": {"doubts": ["At saddle 2 none of the step's own bonds is clearly forming or breaking: each is either well beyond a bond's length or little changed by the unstable mode, in which O69 moves most. So it's either a very loose saddle or that of another motion on the way, such as a group's turning. Values that rest on it are this path's, and a better path may lie lower."]}, "run_times": ["search for the step's paths with the learned potential PET-MAD and D3(BJ) (73 atoms): 2,914 s on 16 vCPUs (Intel Xeon).", "first guesses at the step's saddles with the learned potential PET-MAD and D3(BJ) (73 atoms): 238 s on 16 vCPUs (Intel Xeon).", "searches for saddles and their ends with a learned potential, and not DFT, 3 runs (73 atoms): 35 to 152 s each on one shared H100.", "turning groups about their bonds, with no energies: 2 s on 4 vCPUs (AMD EPYC).", "relaxations with a learned potential, and not DFT, 2 runs (73 atoms): 7 to 72 s each on one shared H100.", "checks of the proposed structures with the learned potential PET-MAD and D3(BJ), 2 runs (73 atoms): 24 to 189 s each on 8 vCPUs (AMD EPYC).", "r²SCAN+rVV10 relaxation in our DFT code, with the learned potential PET-MAD choosing the steps, 9 runs (64 to 73 atoms): 46 to 528 s each on 16 vCPUs (AMD EPYC, Intel Xeon).", "r²SCAN+rVV10 single point in our DFT code, with a search for lower electronic states, 14 runs (64 to 73 atoms): 150 to 552 s each on 16 vCPUs (AMD EPYC, AMD EPYC 9755, Intel Xeon).", "r²SCAN+rVV10 relaxation of a molecule in our DFT code, with the learned potential PET-MAD choosing the steps (9 atoms): 34 s on 8 vCPUs (AMD EPYC).", "r²SCAN+rVV10 single point of a molecule in our DFT code, with a search for lower electronic states (9 atoms): 33 s on 8 vCPUs (AMD EPYC).", "r²SCAN+rVV10 search for saddles and their ends in our DFT code, with the learned potential PET-MAD choosing the steps (73 atoms): 5,954 s on 16 vCPUs (Intel Xeon).", "search for the lowest product with the learned potential PET-MAD and D3(BJ) (73 atoms): 414 s on 16 vCPUs (AMD EPYC).", "rev-vdW-DF2 single point in our DFT code, with a search for lower electronic states, 2 runs (64 to 73 atoms): 114 to 119 s each on 16 vCPUs (AMD EPYC).", "RPBE single point in our DFT code, with a search for lower electronic states, 2 runs (64 to 73 atoms): 81 to 179 s each on 16 vCPUs (AMD EPYC, Intel Xeon).", "rev-vdW-DF2 single point of a molecule in our DFT code, with a search for lower electronic states (9 atoms): 54 s on 8 vCPUs (Intel Xeon).", "RPBE single point of a molecule in our DFT code, with a search for lower electronic states (9 atoms): 12 s on 8 vCPUs (AMD EPYC).", "rev-vdW-DF2 single points on 5 structures in our DFT code, with a search for lower electronic states (73 atoms): 511 s on 16 vCPUs (AMD EPYC).", "RPBE single points on 5 structures in our DFT code, with a search for lower electronic states (73 atoms): 756 s on 16 vCPUs (Intel Xeon 6975P-C).", "r²SCAN+rVV10 force constants by finite differences in our DFT code, 6 runs (64 to 73 atoms): 88 to 2,301 s each on 16 vCPUs (AMD EPYC, AMD EPYC 9755, Intel Xeon).", "r²SCAN+rVV10 force constants by finite differences in our DFT code (9 atoms): 457 s on 8 vCPUs (Intel Xeon)."]}